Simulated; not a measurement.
{"formula": "MgTa2O6", "space_group": "Pbcn", "property": "point defect", "of": {"defect": "F on O's site", "site": ["O", "8d", 0.0793, 0.1155, 0.5902]}, "method": {"name": "r²SCAN supercell at one k-point, searched from several starting structures in PBEsol, corrected for its size, and set against HSE06's band edges", "program": "VASP 6.6.1, with our DFT code for the band edges and the permittivity, and pydefect 0.10.1 for the correction"}, "notes": ["Only the nearest neighbours are listed, so longer bonds may be left out. In such a compound of Ta, HSE06's gap may be too wide as well as too narrow, and the levels' depths err with it. The edges' error also passes into the formation energies of charged states, and of those with a shallow or localised carrier.", "The remaining notes are on the crystal's structure and ground state.", "In a wide-gap oxide of Ti, V, Nb, Ta, Mo or W, the gap in r²SCAN is typically 0 to 15% below the measured edge of absorption, by our tests."], "caution": "Some of these results are doubtful; see the notes after them.", "values": {"host_band_gap_eV": 5.76, "stable_charges": [1, 0, -1], "transition_levels": [{"charges": "+1/0", "above_valence_band_eV": 4.35, "below_conduction_band_eV": 1.41, "kind": "electron localised at the defect"}, {"charges": "0/-1", "above_valence_band_eV": null, "below_conduction_band_eV": null}], "formation_energy_with_fermi_level_at_valence_band_top_eV": {"+1": -3.7, "0": 0.65, "-1": 5.78}, "formation_energy_with_fermi_level_in_mid_gap_eV": -0.82, "growth_for_these_energies": {"favours_the_defect": "most", "chemical_potentials_from_elements_at_0_K_eV": {"F": -4.58, "O": -4.28}, "in_equilibrium_with": ["solid Ta₂O₅ (structure by analogy)", "solid MgF₂ from the Materials Project", "solid Ta₄O₅ (structure by analogy)"]}, "unpaired_electrons": {"+1": 0, "0": 1, "-1": 0}, "capture_of_a_carrier": {"charge_before": 0, "captures": "hole", "zero_phonon_line_eV": 4.35, "relaxation_energy_eV": 1.09, "mean_phonon_energy_meV": 74, "huang_rhys_factor": 14.7, "classical_barrier_to_nonradiative_capture_eV": 2.42, "emission_peak_if_radiative_eV": 3.25, "emission_width_at_300_K_eV": 0.71}}, "structure": {"cell": {"a": 14.19, "b": 5.713, "c": 5.038}, "sites": [["Mg", "4c", 0, 0.1606, 0.25], ["Ta", "8d", 0.1598, 0.3215, 0.7424], ["O", "8d", 0.0793, 0.1155, 0.5902], ["O", "8d", 0.0962, 0.3952, 0.0712], ["O", "8d", 0.2442, 0.3745, 0.4176]], "relaxed_in": "r²SCAN", "starting_structure": "a guess, made by putting other elements into another crystal's structure, and relaxing or resizing it with learned potentials"}, "ground_state": {"method": "r²SCAN", "program": "our DFT code", "energy_above_hull_meV_per_atom": 0, "magnetic_order": "none"}, "notes_on_the_results": {"notes": ["Charges from +1 to −1 were calculated, in a supercell of 144 atoms whose images lie 11.4 Å apart. There, at one mean-value k-point, away from Γ, VASP relaxed 13 defect structures with PBEsol, and then, with r²SCAN, the best at each charge that the defect held. A relaxation stops, often at its first step in the second functional, once it is predicted to gain under 4 meV more in the first or 8 meV in the second, and that gain is counted. One that runs out of steps may have up to 50 meV left. The size correction (after Kumagai and Oba) uses a static permittivity of 12 to 24 by axis. Of three sites it is on the one that is lowest at a charge of +1, by 0.25 and 0.45 eV in PBEsol. Its other charges were started only there, and on another site its levels may differ.", "Aligned by the mean electrostatic potential, HSE06's valence-band top lies 0.75 eV below r²SCAN's, and its conduction-band bottom 0.36 eV above r²SCAN's, whose gap is 4.66 eV with the supercell's settings. These values leave out spin–orbit coupling, which narrows the ground state's gap by 0.03 eV. Unless it is said below, a deep level stays put while those edges move, so its depth changes by that edge's shift.", "At the level (+1/0) the electron is localised on a single Ta (one with 1 F and 5 O neighbours). Its energy is taken from the orbital that it fills, in the distorted cell with that orbital empty, since r²SCAN would spread it out, and moves with the conduction-band bottom from r²SCAN to HSE06. The level (0/−1) isn't settled, since if the localised electron comes out too deep, it comes out too near the conduction band. The crossing (+1/−1) doesn't depend on that, and lies 4.74 eV above the valence-band top.", "At a charge of +1, it has 1 Ta at 2.01 Å and 2 Mg at 2.13 to 2.21 Å, where O had 1 Ta at 1.81 Å and 2 Mg at 2.07 to 2.10 Å. At a charge of −1, it has 2 Mg at 2.06 to 2.12 Å and 1 Ta at 2.16 Å, where O had 1 Ta at 1.81 Å and 2 Mg at 2.07 to 2.10 Å. At a charge of 0 the defect has the localised electron. 59% of its orbital is on one Ta, with 16% on another Ta and 6% on one O nearby. The first Ta's 5 bonds to O, of 1.91 to 2.02 Å, lengthen by between 0.00 and 0.10 Å, and its bond to F, of 2.01 Å, lengthens by 0.07 Å.", "At a charge of 0 the defect can capture a hole from the valence-band top, which frees 4.35 eV. The atoms then move, by 2.4 amu^½ Å in mass-weighted distance, and give 1.09 eV to phonons, so the emission peaks at 3.25 eV. Of that relaxation, 0.27 eV is the correction for the cell's size, mostly for the ions' polarisation beyond it. The motion and its forces are only those within the cell. By the forces that set off that motion, the phonons' mean energy is 74 meV, and so the Huang–Rhys factor is 15. That makes the band 0.67 eV wide at half its height in the cold, and 0.71 eV at 300 K. The two states' parabolas cross 2.4 eV up, which is the classical barrier to capture without light. Any error in HSE06's gap passes into these energies. Stiff modes rule the phonons' mean energy, so the Huang–Rhys factor is a lower bound. The hole is taken from its band's edge, though by this method it first traps itself in this crystal, by 0.69 eV, which would lower the zero-phonon line by as much. In our tests in GaN, this method's emission peaks were 0.15 to 0.9 eV too low.", "By this method an electron also traps itself in the perfect crystal, by 0.62 eV, so no more than the rest of its depth binds it to the defect.", "These numbers aren't settled, and are only for information. Counted from the valence-band top, the runs put the level (0/−1) at 5.13 eV.", "F₂ and O₂ are taken as no richer than at 1000 K and 1 bar, and all else is at 0 K. With the Fermi level less than 3.70 eV above the valence-band top its energy is below zero, so it would form until it had pushed the Fermi level back."], "on_the_method": {"known_error": "Twenty donors' levels were 0.15 eV from measured ones on average, but the seven deeper than 0.1 eV were 0.4 off and the worst 1.4; formation energies were 0.5 eV off for Schottky and Frenkel pairs, nearly all in halides, and a like calculation of neutral oxygen vacancies was 0.8 eV off."}}, "run_times": {"this_property": ["Our DFT code, r²SCAN single point (36 atoms, 24 k-points): 12 s on 4 vCPUs (Intel Xeon).", "Our DFT code, HSE06 single point with band energies (36 atoms, 18 k-points, bands at 2 k-points): 74 s on 16 vCPUs (AMD EPYC).", "Our DFT code, r²SCAN single point with band energies (36 atoms, 50 k-points, bands at 4 k-points): 5 s on 16 vCPUs (AMD EPYC).", "Our DFT code, r²SCAN DFPT Γ-point phonons, permittivity and Born charges with their ground state (36 atoms, 24 k-points, further k-points of its own for the field's response): 77 s on 16 vCPUs (AMD EPYC).", "pydefect, finite-size charge corrections, 16 runs: 1 to 4 s each on 4 vCPUs (AMD EPYC), summing to 31 s.", "Its runs, timed or not, include those on the perfect crystal, and any on an element, but not those behind its hull of competing phases."]}}